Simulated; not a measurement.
{"series": "Ions by the loss of OMe from M(NHtBu)(OMe)3, in the gas", "what_changes": "the central atom, M", "about": "These values are gathered from the members' own records, and the series may have further members that aren't given here. A pair of members is compared in the methods that have both. The methods disagree on it if two put it in opposite orders, each by more than any stated margin, and it's otherwise too close to tell if one is within that margin. Signs are counted likewise. A percentage is null where the mean size is within the margin. Agreement between methods doesn't show that they're right.", "quantities": [{"quantity": "the threshold at 0 K of dissociative attachment, with the electron on what is lost, in eV", "methods_and_checks": ["A threshold is the least energy that an electron has to bring for the parts at rest, with no barrier or resonance calculated, and a negative one means that the step gives out energy. Single points in PySCF, in a triple-zeta basis with diffuse functions (quadruple zeta for CCSD(T)), on ωB97X-D3(BJ) structures, with a shared spin–orbit shift and, unless the value is vertical, zero-point energy. A member may never have been made. Each ion has the lowest form that any start reached. Other isomers weren't searched for, and may lie lower. Thresholds of attachment aren't checked against measurements."], "members": [{"member": "e⁻ + Ti(NHtBu)(OMe)3 → Ti(NHtBu)(OMe)2 + OCH3⁻", "ωB97M-V": 2.45, "PBE0-D3(BJ)": 2.53, "r²SCAN-D4": 2.72, "B2GP-PLYP-D3(BJ)": 2.74}, {"member": "e⁻ + Zr(NHtBu)(OMe)3 → Zr(NHtBu)(OMe)2 + OCH3⁻", "ωB97M-V": 3.38, "PBE0-D3(BJ)": 3.28, "r²SCAN-D4": 3.22, "B2GP-PLYP-D3(BJ)": 3.44}, {"member": "e⁻ + Hf(NHtBu)(OMe)3 → Hf(NHtBu)(OMe)2 + OCH3⁻", "ωB97M-V": 3.67, "PBE0-D3(BJ)": 3.54, "r²SCAN-D4": 3.49, "B2GP-PLYP-D3(BJ)": 3.71}], "agreement": {"margin": 0.05, "all methods": {"on_each_member's_sign": {"agree": 3, "disagree": 0}, "on_each_pair's_order": {"agree": 3, "disagree": 0}}, "PBE0-D3(BJ) against ωB97M-V": {"on_each_member's_sign": {"agree": 3, "disagree": 0}, "on_each_pair's_order": {"agree": 3, "disagree": 0}, "mean_difference": -0.05, "mean_absolute_difference_as_percent_of_the_mean_size": 3.3, "mean_absolute_difference_in_changes_between_members_as_percent_of_their_mean_size": 17.2}, "r²SCAN-D4 against ωB97M-V": {"on_each_member's_sign": {"agree": 3, "disagree": 0}, "on_each_pair's_order": {"agree": 3, "disagree": 0}, "mean_difference": -0.0233, "mean_absolute_difference_as_percent_of_the_mean_size": 6.4, "mean_absolute_difference_in_changes_between_members_as_percent_of_their_mean_size": 36.9}, "B2GP-PLYP-D3(BJ) against ωB97M-V": {"on_each_member's_sign": {"agree": 3, "disagree": 0}, "on_each_pair's_order": {"agree": 3, "disagree": 0}, "mean_difference": 0.13, "mean_absolute_difference_as_percent_of_the_mean_size": 4.1, "mean_absolute_difference_in_changes_between_members_as_percent_of_their_mean_size": 20.5}}}, {"quantity": "the threshold at 0 K of dissociative ionisation, in eV", "methods_and_checks": ["A threshold is the least energy that an electron has to bring for the parts at rest, with no barrier or resonance calculated, and a negative one means that the step gives out energy. Single points in PySCF, in a triple-zeta basis with diffuse functions (quadruple zeta for CCSD(T)), on ωB97X-D3(BJ) structures, with a shared spin–orbit shift and, unless the value is vertical, zero-point energy. A member may never have been made. Each ion has the lowest form that any start reached. Other isomers weren't searched for, and may lie lower. The check that follows covers only the members that are marked as within it. On 16 measured thresholds of dissociative ionisation (of halomethanes, three hydrides and three carbonyls), ωB97M-V is off by a mean of 0.25 eV (2.1%), which passes the limit of 3% that was set beforehand, as do its trends."], "members": [{"member": "e⁻ + Ti(NHtBu)(OMe)3 → Ti(NHtBu)(OMe)2⁺ + OCH3 + 2 e⁻", "ωB97M-V": 10.27, "PBE0-D3(BJ)": 10.11, "r²SCAN-D4": 10.14, "B2GP-PLYP-D3(BJ)": 10.23}, {"member": "e⁻ + Zr(NHtBu)(OMe)3 → Zr(NHtBu)(OMe)2⁺ (rearranged) + OCH3 + 2 e⁻", "note": "Zr(NHtBu)(OMe)2⁺ has 1 new Zr–C contact at a bonding distance (2.61 Å). So this value isn't comparable with an intact ion's.", "ωB97M-V": 10.38, "PBE0-D3(BJ)": 10.18, "r²SCAN-D4": 10.15, "B2GP-PLYP-D3(BJ)": 10.41}, {"member": "e⁻ + Hf(NHtBu)(OMe)3 → Hf(NHtBu)(OMe)2⁺ (rearranged) + OCH3 + 2 e⁻", "note": "Hf(NHtBu)(OMe)2⁺ has 1 new Hf–C contact at a bonding distance (2.52 Å). So this value isn't comparable with an intact ion's.", "ωB97M-V": 10.63, "PBE0-D3(BJ)": 10.43, "r²SCAN-D4": 10.43, "B2GP-PLYP-D3(BJ)": 10.67}], "agreement": {"margin": 0.05, "all methods": {"on_each_member's_sign": {"agree": 3, "disagree": 0}, "on_each_pair's_order": {"agree": 2, "disagree": 0, "too_close_to_tell": 1}}, "PBE0-D3(BJ) against ωB97M-V": {"on_each_member's_sign": {"agree": 3, "disagree": 0}, "on_each_pair's_order": {"agree": 3, "disagree": 0}, "mean_difference": -0.187, "mean_absolute_difference_as_percent_of_the_mean_size": 1.8, "mean_absolute_difference_in_changes_between_members_as_percent_of_their_mean_size": 11.1}, "r²SCAN-D4 against ωB97M-V": {"on_each_member's_sign": {"agree": 3, "disagree": 0}, "on_each_pair's_order": {"agree": 2, "disagree": 0, "too_close_to_tell": 1}, "mean_difference": -0.187, "mean_absolute_difference_as_percent_of_the_mean_size": 1.8, "mean_absolute_difference_in_changes_between_members_as_percent_of_their_mean_size": 27.8}, "B2GP-PLYP-D3(BJ) against ωB97M-V": {"on_each_member's_sign": {"agree": 3, "disagree": 0}, "on_each_pair's_order": {"agree": 3, "disagree": 0}, "mean_difference": 0.01, "mean_absolute_difference_as_percent_of_the_mean_size": 0.4, "mean_absolute_difference_in_changes_between_members_as_percent_of_their_mean_size": 22.2}}}, {"quantity": "the threshold at 0 K of dissociative attachment, with the electron on what remains, in eV", "methods_and_checks": ["A threshold is the least energy that an electron has to bring for the parts at rest, with no barrier or resonance calculated, and a negative one means that the step gives out energy. Single points in PySCF, in a triple-zeta basis with diffuse functions (quadruple zeta for CCSD(T)), on ωB97X-D3(BJ) structures, with a shared spin–orbit shift and, unless the value is vertical, zero-point energy. A member may never have been made. Each ion has the lowest form that any start reached. Other isomers weren't searched for, and may lie lower. Thresholds of attachment aren't checked against measurements."], "members": [{"member": "e⁻ + Ti(NHtBu)(OMe)3 → Ti(NHtBu)(OMe)2⁻ + OCH3", "note": "The methods disagree on the spin of Ti(NHtBu)(OMe)2⁻: the triplet is lower in PBE0-D3(BJ), by up to 0.04 eV. The relaxed Ti(NHtBu)(OMe)2⁻ is taken as the singlet in every method.", "ωB97M-V": 3.89, "PBE0-D3(BJ)": 4.03, "r²SCAN-D4": 4.17, "B2GP-PLYP-D3(BJ)": 4.3}, {"member": "e⁻ + Zr(NHtBu)(OMe)3 → Zr(NHtBu)(OMe)2⁻ + OCH3", "ωB97M-V": 4.63, "PBE0-D3(BJ)": 4.49, "r²SCAN-D4": 4.46, "B2GP-PLYP-D3(BJ)": 4.66}, {"member": "e⁻ + Hf(NHtBu)(OMe)3 → Hf(NHtBu)(OMe)2⁻ + OCH3", "ωB97M-V": 4.86, "PBE0-D3(BJ)": 4.69, "r²SCAN-D4": 4.71, "B2GP-PLYP-D3(BJ)": 4.89}], "agreement": {"margin": 0.05, "all methods": {"on_each_member's_sign": {"agree": 3, "disagree": 0}, "on_each_pair's_order": {"agree": 3, "disagree": 0}}, "PBE0-D3(BJ) against ωB97M-V": {"on_each_member's_sign": {"agree": 3, "disagree": 0}, "on_each_pair's_order": {"agree": 3, "disagree": 0}, "mean_difference": -0.0567, "mean_absolute_difference_as_percent_of_the_mean_size": 3.4, "mean_absolute_difference_in_changes_between_members_as_percent_of_their_mean_size": 32.0}, "r²SCAN-D4 against ωB97M-V": {"on_each_member's_sign": {"agree": 3, "disagree": 0}, "on_each_pair's_order": {"agree": 3, "disagree": 0}, "mean_difference": -0.0133, "mean_absolute_difference_as_percent_of_the_mean_size": 4.5, "mean_absolute_difference_in_changes_between_members_as_percent_of_their_mean_size": 46.4}, "B2GP-PLYP-D3(BJ) against ωB97M-V": {"on_each_member's_sign": {"agree": 3, "disagree": 0}, "on_each_pair's_order": {"agree": 3, "disagree": 0}, "mean_difference": 0.157, "mean_absolute_difference_as_percent_of_the_mean_size": 3.5, "mean_absolute_difference_in_changes_between_members_as_percent_of_their_mean_size": 39.2}}}]}